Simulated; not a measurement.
{"material": "Hf0.5Zr0.5O2 with Ce on 6.25% of the cation sites, as a (001) film at -1% biaxial strain", "wanted": "its permittivity, stiffness and piezoelectric constants", "series": ["Hf0.5Zr0.5O2 with 2 X on cation sites, in a cell of 32 formula units, as a (001) film at -1% strain: the element X changes", "Hf0.5Zr0.5O2 with 2 Ce on cation sites, in a cell of 32 formula units, as a (001) film: the strain changes", "Fluorite oxides with 2 Ce on cation sites, in a cell of 32 formula units, as a (001) film at -1% strain: the host changes"], "method": "Plane-wave PAW DFT in our DFT code, at 0 K, in a neutral periodic cell of 32 formula units, Hf15Zr15Ce2O64, with a smooth cutoff centred at 570 eV (510 in HSE06). Structures were searched with the learned potential PET-MAD, and relaxed on the forces of r²SCAN+rVV10. The cations are in one fixed quasi-random arrangement. The search for the tetragonal phase leans against forms in which Hf and Zr lose their eighth bond, so such a form can lie lower. The film is a bulk cell with no surfaces, whose plane is held at this strain from the same composition's stress-free polar phase (positive is tensile). It can stretch and shear out of that plane. The other phases are clamped to that plane, each in the lowest of the orientations that fit it best. One that wasn't found may last in an orientation that fits less well. Values in r²SCAN, PBEsol and LDA are each relaxed again in that functional, on its own lattice. Gaps are between the last filled and the first empty level on four k-points that include Γ, after a search for lower electronic states, and HSE06's are on the r²SCAN+rVV10 structures. Optical permittivities and Born charges are by perturbation theory, on k-points that our DFT code refines. The ions' harmonic response, the stiffness and the Berry phases are by finite differences on the k-point (¼, ¼, ¼).", "definitions": "Permittivities are relative and at fixed strain, stiffnesses are at fixed field, and piezoelectric constants are the proper ones. All are those of one domain, with no part from moving walls, hopping defects or a change of phase. Axes 1, 2 and 3 are x, y and z, which lie along or near each cell's a, b and c. In the polar phase a is the long axis, and c points along the polarisation as counted from the fluorite structure. The tetragonal phase has a cell like the fluorite's, and its fourfold axis is that of its largest shift, which is usually a. d33f is along the normal of the film, with the plane across it clamped. A mean is a third of the trace. Stiffnesses are the slopes of the stress in the strained state, and C13 is that of σ3. The effective polar frequency is that at which one vibration with all the Born charges' strength would give the ions' part of the permittivity. The shifts are means along axis 3, for a field or a strain along it, and linearity is tested only there. Coordinations are Hoppe's effective ones.", "known_errors": ["Mean errors of r²SCAN+rVV10 against measurements at room temperature, with marks that were set beforehand: monoclinic and polar fluorites' static permittivity, 17% on 4 values (mark 25%); bulk yttria-stabilised zirconia's static permittivity, 21% on 4 values (mark 20%) and 44% on 1 change with doping, which misses; doped tetragonal and cubic films' static permittivity, 41% on 6 values (mark 25%), which misses; yttria-stabilised zirconia's optical permittivity, 9% on 1 value (mark 10%).", "For HfO2 and its alloys alone, the sizes were off by these amounts: static permittivity −31 to +145% (8 values).", "For ZrO2 and its alloys alone, the sizes were off by these amounts: static permittivity −11 to +27% (6 values); optical permittivity +9% (1 value).", "Laboratories differ by up to about half on these permittivities. Stiffnesses, piezoelectric constants, strained films and uncompensated vacancies weren't checked against measurements.", "Against denser k-meshes, in one or two doped cells, the semilocal permittivities, stiffnesses and e33 moved by 0.2% at most, and the shears' e by under 2%, but the one k-point splits tetragonal HfO2's two equal principal values by up to 6%.", "In 16 polar cells VASP, along our DFT code's patterns of shifts, differed on average by 2.9% in the ions' part of ε33, 3.7% in e33 and 0.6% in C33.", "In 3 doped hafnias, the standard deviation between two or three quasi-random arrangements was 0 to 2% in the monoclinic phase's mean static permittivity, 1 to 5% in the polar one's, 18 to 39% in the tetragonal one's and 7 to 43% in e33.", "In 5 doped zirconias, the standard deviation between two or three quasi-random arrangements was 0 to 1% in the monoclinic phase's mean static permittivity, 1 to 10% in the polar one's, 2 to 7% in the tetragonal one's and 3 to 32% in e33."], "phases": {"polar orthorhombic (Pca2₁)": {"mean_static_permittivity": {"r²SCAN+rVV10": 23.2, "r²SCAN": 23.9, "PBEsol": 24.6, "LDA": 23.3}, "static_permittivity_normal_to_the_film": {"r²SCAN+rVV10": 25.0, "r²SCAN": 25.6, "PBEsol": 26.0, "LDA": 24.6}, "static_permittivity_11_22_33": {"r²SCAN+rVV10": [20.3, 24.4, 25.0], "r²SCAN": [20.8, 25.3, 25.6], "PBEsol": [21.5, 26.3, 26.0], "LDA": [20.4, 25.0, 24.6]}, "mean_optical_permittivity": {"r²SCAN+rVV10": 5.04, "r²SCAN": 5.02, "PBEsol": 5.5, "LDA": 5.5}, "e33_C_per_m2": {"r²SCAN+rVV10": -1.3, "r²SCAN": -1.11, "PBEsol": -1.21, "LDA": -1.43}, "e31_C_per_m2": {"r²SCAN+rVV10": -1.16, "r²SCAN": -1.34, "PBEsol": -1.08, "LDA": -0.85}, "e32_C_per_m2": {"r²SCAN+rVV10": -1.65, "r²SCAN": -1.61, "PBEsol": -1.56, "LDA": -1.54}, "e15_C_per_m2": {"r²SCAN+rVV10": -0.1, "r²SCAN": -0.14, "PBEsol": -0.08, "LDA": -0.02}, "e24_C_per_m2": {"r²SCAN+rVV10": 0.75, "r²SCAN": 0.75, "PBEsol": 0.8, "LDA": 0.82}, "d33f_pm_per_V": {"r²SCAN+rVV10": -3.31, "r²SCAN": -2.79, "PBEsol": -3.18, "LDA": -3.62}, "C11_C22_C33_GPa": {"r²SCAN+rVV10": [417, 400, 400], "r²SCAN": [400, 401, 403], "PBEsol": [400, 386, 387], "LDA": [432, 405, 402]}, "C23_C13_C12_GPa": {"r²SCAN+rVV10": [142, 132, 177], "r²SCAN": [142, 125, 168], "PBEsol": [140, 131, 173], "LDA": [149, 147, 191]}, "C44_C55_C66_GPa": {"r²SCAN+rVV10": [92, 95, 136], "r²SCAN": [90, 89, 131], "PBEsol": [85, 88, 129], "LDA": [89, 96, 138]}, "gap_eV": {"r²SCAN+rVV10": 2.43, "r²SCAN": 2.38, "PBEsol": 2.13, "LDA": 2.2, "HSE06": 4.06}, "lattice_constants_A": {"r²SCAN+rVV10": [5.218, 5.016, 5.126], "r²SCAN": [5.233, 5.028, 5.14], "PBEsol": [5.208, 5.011, 5.12], "LDA": [5.163, 4.974, 5.08]}, "what_explains_them_in_r²SCAN+rVV10": {"angles_deg": [89.6, 90.1, 90.0], "volume_per_cation_site_A3": 33.54, "density_g_per_cm3": 8.278, "by_element": {"Ce": {"coordination": 6.7, "bond_A": 2.255, "bader_charge_e": 2.41, "mean_born_charge_e": 5.52, "shift_against_O_pm_per_MV_per_cm": 1.06, "shift_against_O_pm_per_percent_of_strain": -1.61}, "Hf": {"coordination": 6.8, "bond_A": 2.128, "bader_charge_e": 2.73, "mean_born_charge_e": 5.28, "shift_against_O_pm_per_MV_per_cm": 0.76, "shift_against_O_pm_per_percent_of_strain": -0.95}, "Zr": {"coordination": 6.8, "bond_A": 2.14, "bader_charge_e": 2.69, "mean_born_charge_e": 5.37, "shift_against_O_pm_per_MV_per_cm": 0.81, "shift_against_O_pm_per_percent_of_strain": -1.0}, "O": {"coordination": 3.4, "bond_A": 2.137, "bader_charge_e": -1.35, "mean_born_charge_e": -2.67}}, "mean_stress_in_the_plane_GPa": -4.7, "anions'_mean_polar_shift_A": 0.286, "effective_polar_frequency_per_cm": 310, "ions'_part_of_the_permittivity_33": {"linear": 20.0, "between fields of ±1 MV/cm": 20.0}, "with_the_ions_clamped": {"e33_C_per_m2": 0.66, "C33_GPa": 439}, "ions'_part_of_e33_C_per_m2": {"linear": -1.96, "between strains of ±0.5%": -1.96}}}, "tetragonal (P4₂/nmc)": {"orientation": "It has its fourfold axis in the film's plane.", "mean_static_permittivity": {"r²SCAN+rVV10": 50.4, "r²SCAN": 60.7, "PBEsol": 53.7, "LDA": 42.9}, "static_permittivity_normal_to_the_film": {"r²SCAN+rVV10": 68.7, "r²SCAN": 86.4, "PBEsol": 72.7, "LDA": 54.1}, "static_permittivity's_principal_values": {"r²SCAN+rVV10": [19.0, 62.7, 69.5], "r²SCAN": [18.9, 75.3, 88.1], "PBEsol": [20.4, 67.1, 73.6], "LDA": [20.7, 53.0, 54.9]}, "mean_optical_permittivity": {"r²SCAN+rVV10": 5.07, "r²SCAN": 5.05, "PBEsol": 5.55, "LDA": 5.57}, "gap_eV": {"r²SCAN+rVV10": 2.79, "r²SCAN": 2.74, "PBEsol": 2.48, "LDA": 2.51, "HSE06": 4.31}, "lattice_constants_A": {"r²SCAN+rVV10": [5.218, 5.016, 5.108], "r²SCAN": [5.233, 5.028, 5.121], "PBEsol": [5.208, 5.011, 5.098], "LDA": [5.163, 4.974, 5.056]}, "share_of_Hf_and_Zr_with_eight_bonds_of_those_that_vacancies_allow": {"r²SCAN+rVV10": 1.0, "r²SCAN": 1.0, "PBEsol": 1.0, "LDA": 1.0}, "what_explains_them_in_r²SCAN+rVV10": {"volume_per_cation_site_A3": 33.42, "density_g_per_cm3": 8.307, "by_element": {"Ce": {"coordination": 7.6, "bond_A": 2.286, "bader_charge_e": 2.42, "mean_born_charge_e": 5.38, "shift_against_O_pm_per_MV_per_cm": 1.62}, "Hf": {"coordination": 6.6, "bond_A": 2.135, "bader_charge_e": 2.73, "mean_born_charge_e": 5.35, "shift_against_O_pm_per_MV_per_cm": 2.72}, "Zr": {"coordination": 6.7, "bond_A": 2.153, "bader_charge_e": 2.7, "mean_born_charge_e": 5.44, "shift_against_O_pm_per_MV_per_cm": 2.39}, "O": {"coordination": 3.3, "bond_A": 2.152, "bader_charge_e": -1.35, "mean_born_charge_e": -2.7}}, "mean_stress_in_the_plane_GPa": -3.0, "anions'_mean_tetragonal_shift_along_a_b_c_A": [0.25, 0.0, 0.04], "effective_polar_frequency_per_cm": 197, "ions'_part_of_the_permittivity_33": {"linear": 63.4, "between fields of ±1 MV/cm": 63.2}}}, "monoclinic (P2₁/c)": {"orientation": "It has its long axis (when stress-free) along the film's normal and its twofold axis in the film's plane.", "mean_static_permittivity": {"r²SCAN+rVV10": 18.9, "r²SCAN": 19.3, "PBEsol": 19.8, "LDA": 18.8}, "static_permittivity_normal_to_the_film": {"r²SCAN+rVV10": 16.2, "r²SCAN": 16.5, "PBEsol": 16.8, "LDA": 16.0}, "static_permittivity's_principal_values": {"r²SCAN+rVV10": [15.9, 19.9, 20.9], "r²SCAN": [16.2, 20.4, 21.2], "PBEsol": [16.5, 20.8, 22.0], "LDA": [15.7, 19.6, 21.0]}, "mean_optical_permittivity": {"r²SCAN+rVV10": 4.89, "r²SCAN": 4.85, "PBEsol": 5.3, "LDA": 5.32}, "gap_eV": {"r²SCAN+rVV10": 2.61, "r²SCAN": 2.55, "PBEsol": 2.32, "LDA": 2.38, "HSE06": 4.25}, "lattice_constants_A": {"r²SCAN+rVV10": [5.218, 5.016, 5.325], "r²SCAN": [5.233, 5.028, 5.363], "PBEsol": [5.208, 5.011, 5.341], "LDA": [5.163, 4.974, 5.287]}, "what_explains_them_in_r²SCAN+rVV10": {"angles_deg": [98.1, 90.0, 90.0], "volume_per_cation_site_A3": 34.5, "density_g_per_cm3": 8.048, "by_element": {"Ce": {"coordination": 6.6, "bond_A": 2.239, "bader_charge_e": 2.41, "mean_born_charge_e": 5.53, "shift_against_O_pm_per_MV_per_cm": 0.61}, "Hf": {"coordination": 6.7, "bond_A": 2.121, "bader_charge_e": 2.72, "mean_born_charge_e": 5.22, "shift_against_O_pm_per_MV_per_cm": 0.44}, "Zr": {"coordination": 6.7, "bond_A": 2.134, "bader_charge_e": 2.68, "mean_born_charge_e": 5.29, "shift_against_O_pm_per_MV_per_cm": 0.45}, "O": {"coordination": 3.4, "bond_A": 2.132, "bader_charge_e": -1.34, "mean_born_charge_e": -2.64}}, "mean_stress_in_the_plane_GPa": -5.2, "effective_polar_frequency_per_cm": 350, "ions'_part_of_the_permittivity_33": {"linear": 11.5, "between fields of ±1 MV/cm": 11.5}}}}, "changes": {"from": "Hf0.5Zr0.5O2 with Ce on 6.25% of the cation sites, as a (001) film at 0% biaxial strain", "the polar phase's static permittivity normal to the film": {"r²SCAN+rVV10": -0.5, "r²SCAN": -0.7, "PBEsol": -0.5, "LDA": -0.3, "methods_agree_on_the_sign": "yes"}, "the polar phase's e33, in C/m²": {"r²SCAN+rVV10": 0.3, "r²SCAN": 0.32, "PBEsol": 0.3, "LDA": 0.27, "methods_agree_on_the_sign": "yes"}, "the polar phase's d33 with its plane clamped, in pm/V": {"r²SCAN+rVV10": 0.93, "r²SCAN": 0.96, "PBEsol": 0.95, "LDA": 0.89, "methods_agree_on_the_sign": "yes"}, "the tetragonal phase's static permittivity normal to the film, with its fourfold axis in the film's plane": {"r²SCAN+rVV10": -21.9, "PBEsol": -24.7, "LDA": -13.1, "methods_agree_on_the_sign": "yes"}, "the monoclinic phase's static permittivity normal to the film, with its long axis (when stress-free) along the film's normal and its twofold axis in the film's plane": {"r²SCAN+rVV10": -0.2, "r²SCAN": -0.3, "PBEsol": -0.3, "LDA": -0.2, "methods_agree_on_the_sign": "too close to tell"}}, "r²SCAN+rVV10_structure_of_the_polar_phase": {"cell_A": [[10.435, 0.0, 0.0], [0.0, 10.032, 0.0], [-0.012, 0.07, 10.252]], "fractional_positions": {"Ce": "0.9898 0.9992 0.9937; 0.7591 0.4972 0.7443", "Hf": "0.9843 0.9891 0.5003; 0.0178 0.7586 0.2495; 0.9863 0.4893 0.4959; 0.0169 0.2617 0.7481; 0.7334 0.7598 0.4975; 0.7330 0.2547 0.4970; 0.5144 0.7604 0.7530; 0.5157 0.7587 0.2498; 0.4839 0.4915 0.0013; 0.4837 0.4890 0.5002; 0.5140 0.2554 0.7505; 0.2667 0.9899 0.2513; 0.2360 0.7557 0.0007; 0.2338 0.7578 0.4997; 0.2354 0.2628 0.0025", "Zr": "0.0174 0.7567 0.7473; 0.9858 0.4897 0.0025; 0.0162 0.2603 0.2543; 0.7616 0.9907 0.7456; 0.7669 0.9894 0.2530; 0.7336 0.7617 0.0052; 0.7660 0.4920 0.2503; 0.7325 0.2612 0.0009; 0.4830 0.9920 0.0021; 0.4833 0.9886 0.5007; 0.5154 0.2583 0.2504; 0.2652 0.9896 0.7505; 0.2671 0.4905 0.7498; 0.2673 0.4923 0.2521; 0.2345 0.2562 0.5004", "O": "0.8646 0.8533 0.8710; 0.8814 0.8507 0.6223; 0.8702 0.8516 0.3759; 0.8789 0.8495 0.1298; 0.9393 0.5897 0.8213; 0.8228 0.5900 0.5514; 0.9391 0.5854 0.3124; 0.8148 0.5869 0.0645; 0.8746 0.3454 0.8777; 0.8840 0.3496 0.6190; 0.8671 0.3538 0.3754; 0.8822 0.3555 0.1273; 0.9294 0.0886 0.7975; 0.8127 0.0824 0.5577; 0.9364 0.0869 0.3184; 0.8112 0.0925 0.0741; 0.6147 0.8992 0.8756; 0.6299 0.8888 0.6245; 0.6172 0.8924 0.3762; 0.6307 0.8966 0.1276; 0.6797 0.6702 0.8282; 0.5753 0.6493 0.5802; 0.6850 0.6625 0.3185; 0.5655 0.6596 0.0734; 0.6094 0.3884 0.8783; 0.6263 0.3837 0.6188; 0.6178 0.3947 0.3746; 0.6315 0.3966 0.1251; 0.6826 0.1606 0.8181; 0.5667 0.1535 0.5723; 0.6834 0.1600 0.3198; 0.5636 0.1614 0.0699; 0.3684 0.8522 0.8754; 0.3816 0.8502 0.6246; 0.3670 0.8523 0.3743; 0.3835 0.8538 0.1253; 0.4365 0.5879 0.8210; 0.3195 0.5886 0.5674; 0.4365 0.5897 0.3219; 0.3182 0.5889 0.0701; 0.3663 0.3526 0.8744; 0.3826 0.3521 0.6246; 0.3687 0.3542 0.3752; 0.3828 0.3550 0.1242; 0.4298 0.0889 0.8194; 0.3161 0.0870 0.5709; 0.4341 0.0872 0.3195; 0.3129 0.0895 0.0710; 0.1237 0.8854 0.8697; 0.1324 0.8937 0.6222; 0.1178 0.8946 0.3752; 0.1400 0.8879 0.1290; 0.1871 0.6568 0.8206; 0.0698 0.6565 0.5690; 0.1851 0.6602 0.3215; 0.0668 0.6617 0.0688; 0.1199 0.3934 0.8755; 0.1322 0.3931 0.6251; 0.1195 0.3946 0.3761; 0.1349 0.3994 0.1265; 0.1751 0.1523 0.8303; 0.0668 0.1583 0.5690; 0.1855 0.1589 0.3208; 0.0687 0.1729 0.0769"}}, "run_times": ["one phase's search with PET-MAD, and its r²SCAN+rVV10 relaxations in our DFT code, 6 runs (96 atoms): 213 to 394 s each on 4 vCPUs (AMD EPYC).", "one phase's r²SCAN+rVV10 relaxations in our DFT code as a clamped film, with starts and steps from PET-MAD, 3 runs (96 atoms): 249 to 422 s each on 8 vCPUs (AMD EPYC, Intel Xeon).", "r²SCAN+rVV10 relaxations and responses to fields and strains, for 3 phases, in our DFT code (96 atoms): 7,061 s on 16 vCPUs (AMD EPYC 9755).", "the phases relaxed again in r²SCAN, in our DFT code, with steps from PET-MAD (96 atoms): 224 s on 8 vCPUs (AMD EPYC).", "r²SCAN relaxations and responses to fields and strains, for 3 phases, in our DFT code (96 atoms): 3,644 s on 16 vCPUs (AMD EPYC 9755).", "the phases relaxed again in PBEsol, in our DFT code, with steps from PET-MAD (96 atoms): 210 s on 8 vCPUs (Intel Xeon).", "PBEsol relaxations and responses to fields and strains, for 3 phases, in our DFT code (96 atoms): 1,190 s on 16 vCPUs (AMD EPYC 9R45).", "the phases relaxed again in LDA, in our DFT code, with steps from PET-MAD (96 atoms): 318 s on 8 vCPUs (Intel Xeon).", "LDA relaxations and responses to fields and strains, for 3 phases, in our DFT code (96 atoms): 1,768 s on 16 vCPUs (Intel Xeon 6975P-C).", "HSE06 single points in our DFT code, with a search for lower electronic states (96 atoms): 2,637 s on 16 vCPUs (Intel Xeon)."]}